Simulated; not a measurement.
{"formula": "TmAgS2", "space_group": "I4_1md", "property": "infrared spectrum", "method": {"name": "r²SCAN, from the harmonic vibrations at Γ and the Born charges", "program": "our DFT code", "known_error": "In our tests of r²SCAN on 200 measured infrared and Raman lines of 41 crystals, half of the frequencies were within 1.6% and nine in ten within 7%, soft ones worst, but no intensity was compared with a measurement; none of those tests used our PAW files with 4f in the core."}, "notes": ["By symmetry, the optical modes are 4B1, seen in Raman spectra alone; and 3A1 + 7E, seen in both Raman and infrared spectra.", "Only a few kinds of bond are examined in naming a mode's motion, so it may also stretch others.", "The lines are at their harmonic, transverse frequencies. Stability away from Γ wasn't calculated. Intensities are areas, averaged over directions and for a mole of the formula as it's written. A relative one has the largest as 100, and is null where symmetry forbids the line. Brackets give the direction of the field that is absorbed. Only the main shares of the kinetic energy are given.", "The remaining notes are on the crystal's structure and ground state.", "A real form can lie above another if it is made at high pressure or temperature. DFT can also misrank two forms, as r²SCAN puts rutile above anatase, and hcp Co above bcc.", "Tm is calculated as trivalent, with its 4f electrons held in the core, so their moment and levels are left out. Its PAW file is pslibrary's, regenerated with an added f projector that was set by agreement with VASP.", "Tm's empty 4f level may really lie below the conduction band, and narrow the gap.", "r²SCAN puts Cu's and Ag's filled d levels too high, so such a compound's gap is typically 0.6 to 1.1 eV too narrow, and can close."], "caution": "Some of these results are doubtful; see the notes after them.", "values": {"infrared_active_lines": 10, "strongest_line_cm-1": 147, "its_intensity_km_per_mol": 470, "total_intensity_km_per_mol": 1756, "highest_polar_longitudinal_frequency_cm-1": 323, "lines": [{"frequency_cm-1": 12, "symmetry": "E (⊥ c)", "relative_intensity": 0, "raman_active": true, "kinetic_energy": "Ag 87%"}, {"frequency_cm-1": 37, "symmetry": "E (⊥ c)", "relative_intensity": 0, "raman_active": true, "kinetic_energy": "Ag 64%, Tm 28%"}, {"frequency_cm-1": 44, "symmetry": "B1", "relative_intensity": null, "raman_active": true, "kinetic_energy": "Ag 99%"}, {"frequency_cm-1": 46, "symmetry": "A1 (∥ c)", "relative_intensity": 3, "raman_active": true, "kinetic_energy": "Ag 68%, Tm 24%"}, {"frequency_cm-1": 64, "symmetry": "E (⊥ c)", "relative_intensity": 0, "raman_active": true, "kinetic_energy": "Tm 95%"}, {"frequency_cm-1": 108, "symmetry": "B1", "relative_intensity": null, "raman_active": true, "kinetic_energy": "Tm 95%"}, {"frequency_cm-1": 147, "symmetry": "E (⊥ c)", "relative_intensity": 100, "raman_active": true, "kinetic_energy": "S 88%", "motion": "stretches Ag–S"}, {"frequency_cm-1": 183, "symmetry": "E (⊥ c)", "relative_intensity": 72, "raman_active": true, "kinetic_energy": "S 86%", "motion": "stretches Ag–S"}, {"frequency_cm-1": 185, "symmetry": "A1 (∥ c)", "relative_intensity": 100, "raman_active": true, "kinetic_energy": "S 74%, Tm 26%", "motion": "stretches Tm–S"}, {"frequency_cm-1": 238, "symmetry": "A1 (∥ c)", "relative_intensity": 2, "raman_active": true, "kinetic_energy": "S 99%", "motion": "stretches Tm–S"}, {"frequency_cm-1": 245, "symmetry": "B1", "relative_intensity": null, "raman_active": true, "kinetic_energy": "S 98%", "motion": "stretches Tm–S"}, {"frequency_cm-1": 257, "symmetry": "B1", "relative_intensity": null, "raman_active": true, "kinetic_energy": "S 97%", "motion": "stretches Tm–S and Ag–S"}, {"frequency_cm-1": 265, "symmetry": "E (⊥ c)", "relative_intensity": 96, "raman_active": true, "kinetic_energy": "S 93%", "motion": "stretches Tm–S"}, {"frequency_cm-1": 296, "symmetry": "E (⊥ c)", "relative_intensity": 0, "raman_active": true, "kinetic_energy": "S 96%", "motion": "stretches Tm–S"}]}, "structure": {"cell": {"a": 5.354, "c": 11.871}, "sites": [["Ag", "4a", 0, 0, 0], ["Tm", "4a", 0, 0, 0.4624], ["S", "4a", 0, 0, 0.233], ["S", "4a", 0, 0, 0.6876]], "relaxed_in": "r²SCAN", "starting_structure": "a calculated one from the Materials Project"}, "ground_state": {"method": "r²SCAN", "program": "our DFT code", "energy_above_hull_meV_per_atom": 18, "magnetic_order_without_4f_moments": "none"}, "notes_on_the_results": {"notes": ["The second strongest line, at 185 cm⁻¹, is 100% as strong as the strongest, so a small error could make them change places.", "The Born charges, as means over directions and each element's atoms, are 1.25 for Ag, 4.14 for Tm and −2.69 for S. A line's dipole needn't follow from the mean Born charges, since their principal values run from −3.76 to −1.84 for S.", "The lowest vibration at Γ, at 12 cm⁻¹, is too near zero to tell whether the crystal would distort.", "The remaining notes are on the crystal's structure and ground state.", "The crystal lies 18 meV per atom above another structure of this formula, one built by analogy in space group Pnma."]}, "run_times": {"this_property": ["Our DFT code, r²SCAN DFPT Γ-point phonons, permittivity and Born charges with their ground state (8 atoms, 5×5×5 k-mesh, 6×6×6 k-mesh for the field's response in a reduced basis, 8×8×8 k-mesh for the sum of the electric susceptibility): 3.2 min on 16 vCPUs (Intel Xeon).", "Our DFT code, r²SCAN DFPT Γ-point phonons with their ground state (8 atoms, 392 k-points): 6.0 min on 16 vCPUs (Intel Xeon).", "Together these used 2.5 vCPU-hours."]}}